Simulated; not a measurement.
{"formula": "TlBiMn2O6", "space_group": "R3", "property": "band gap", "method": {"name": "HSE06, without phonons or spin–orbit coupling, but for the values that name the coupling", "program": "dft", "known_error": "In our tests on 44 magnetic insulators of 3d metals, HSE06 missed the measured gap, mostly an edge of absorption, by 0.7 eV on average, and was usually too wide."}, "notes": ["The least direct gap is taken within one spin.", "HSE06 can hold up moments and open a false gap in a compound that is really a metal, as many with one d electron or a mixed valence are.", "That is with the moments along c, and is only an estimate, since a magnet's band edges may be other states in the two methods.", "Coordinates of k are in the reciprocal axes of the conventional cell.", "The remaining notes are on the crystal's structure and ground state.", "r²SCAN+U can choose the wrong magnetic order, or give one to a crystal that really has none."], "structure": {"cell": {"a": 5.496, "c": 13.771}, "sites": [["Tl", "3a", 0, 0, 0], ["Bi", "3a", 0, 0, 0.4997], ["Mn", "3a", 0, 0, 0.2252], ["Mn", "3a", 0, 0, 0.7256], ["O", "9b", 0.0772, 0.3647, 0.2993], ["O", "9b", 0.0872, 0.757, 0.7986]], "relaxed_in": "r²SCAN+U (U = 1.7 eV on Mn)", "starting_structure": "a calculated one from the Alexandria database"}, "values": {"band_gap_eV": 0.76, "gap_type": "between opposite spins", "valence_top_at": "zone-boundary point k = (0.5, 0, 0.5)", "conduction_bottom_at": "Γ", "least_direct_gap_eV": 1.03, "least_direct_gap_at": "zone-boundary point k = (0.5, 0, 0.5)", "band_gap_with_spin_orbit_eV": 0.78, "sizes_of_the_largest_moments_within_atomic_spheres_μB": {"Mn": 4.01}}, "ground_state": {"method": "r²SCAN+U", "program": "dft", "energy_above_hull_meV_per_atom": 83, "band_gap_eV": 0.23, "band_gap_with_spin_orbit_eV": 0.25, "magnetic_order": "ferromagnetic"}, "notes_on_the_results": {"notes": ["The valence top is in the majority spin, and the conduction bottom in the other.", "The gap with spin–orbit coupling is HSE06's, plus the 0.02 eV that the coupling adds to the gap in r²SCAN+U on this structure.", "The coupling changes the ground state's gap by at most a third, and on average narrows its direct gaps by under a third of the least one, so the bands are taken not to be inverted by it."]}, "run_times": {"this_property": ["HSE06 single point with band energies, 2 runs (10 atoms, 4×4×4 k-mesh, spin-polarised): 20 s (bands at 7 k-points) and 27 s (bands at 1 k-point) on 16 vCPUs.", "PBEsol+U single point (10 atoms, 3×3×3 k-mesh, spin-polarised): 6 s on 4 vCPUs (Intel Xeon).", "HSE06 single point (10 atoms, 4×4×4 k-mesh, spin-polarised): 22 s on 16 vCPUs (Intel Xeon).", "Together these used 19 vCPU-minutes."]}}